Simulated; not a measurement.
{"formula": "YGe", "space_group": "Pnma", "property": "Raman spectrum", "method": {"name": "harmonic modes at Γ, from force constants by perturbation theory in r²SCAN", "program": "The DFT code, with our own scripts for the modes and their symmetries", "known_error": "In our tests on 8 metals, half of 23 measured Raman lines were met within 2.1%, but three were 13 to 15% off."}, "notes": ["Only a few kinds of bond are examined in naming a mode's motion, so it may also stretch others.", "The lines' areas aren't calculated.", "The k-points can move a metal's low modes far: in our tests a denser mesh raised one by half in one metal, and made a large imaginary one real in another."], "caution": "Some of these results are doubtful; see the notes after them.", "values": {"lines_allowed_by_symmetry": 12, "strongest_line_cm-1": null, "strongest_line_percent_of_area": null, "strongest_line_efficiency_1e-9_per_cm_per_sr": null, "total_efficiency_1e-9_per_cm_per_sr": null, "lines": [{"frequency_cm-1": 111, "symmetry": "Ag", "kinetic_energy_and_motion": "Ge 57%, Y 43%"}, {"frequency_cm-1": 126, "symmetry": "Ag", "kinetic_energy_and_motion": "Y 90%"}, {"frequency_cm-1": 135, "symmetry": "B1g", "kinetic_energy_and_motion": "Y 64%, Ge 36%"}, {"frequency_cm-1": 137, "symmetry": "B3g", "kinetic_energy_and_motion": "Y 97%"}, {"frequency_cm-1": 137, "symmetry": "B2g", "kinetic_energy_and_motion": "Y 61%, Ge 39%"}, {"frequency_cm-1": 158, "symmetry": "B2g", "kinetic_energy_and_motion": "Y 97%"}, {"frequency_cm-1": 163, "symmetry": "B2g", "kinetic_energy_and_motion": "Ge 88%"}, {"frequency_cm-1": 185, "symmetry": "B3g", "kinetic_energy_and_motion": "Ge 97%; stretches Ge–Ge"}, {"frequency_cm-1": 194, "symmetry": "Ag", "kinetic_energy_and_motion": "Ge 77%, Y 23%; stretches Ge–Ge"}, {"frequency_cm-1": 196, "symmetry": "B1g", "kinetic_energy_and_motion": "Ge 64%, Y 36%; stretches Ge–Ge"}, {"frequency_cm-1": 203, "symmetry": "B2g", "kinetic_energy_and_motion": "Ge 69%, Y 31%; stretches Ge–Ge"}, {"frequency_cm-1": 205, "symmetry": "Ag", "kinetic_energy_and_motion": "Ge 56%, Y 44%"}], "optical_modes_by_where_symmetry_allows_them": {"Raman": "4Ag + 2B1g + 4B2g + 2B3g", "infrared": "3B1u + B2u + 3B3u", "neither Raman nor infrared": "2Au"}}, "structure": {"cell": {"a": 7.973, "b": 3.941, "c": 5.78}, "sites": [["Y", "4c", 0.1804, 0.25, 0.1188], ["Ge", "4c", 0.0416, 0.25, 0.6426]], "relaxed_in": "r²SCAN", "starting_structure": "a calculated one from the Alexandria database"}, "ground_state": {"method": "r²SCAN", "program": "dft", "energy_above_hull_meV_per_atom": 0, "magnetic_order": "none"}, "notes_on_the_results": {"notes": ["In r²SCAN the crystal has no gap, so any laser would be in resonance.", "A separate calculation of its harmonic spectrum, by frozen waves, found no imaginary mode at its own wavevectors."]}, "run_times": {"this_property": ["r²SCAN DFPT Γ-point phonons with their ground state (8 atoms, 490 k-points): 4.0 min on 16 vCPUs (AMD EPYC)."]}}